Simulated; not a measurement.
{"formula": "BeO", "crystal": "BeO", "space_group": "P6_3mc", "property": "how much a point defect lowers the lattice thermal conductivity", "of": {"defect": "H on O's site", "site": "2b (0.3333, 0.6667, 0.3779)", "charge": -1, "unpaired_electrons": 0, "guest's_distance_from_that_site_in_r²SCAN_Å": 1.7, "masses_amu": {"H": 1.0, "O": 16.0}, "1e20_per_cm3_as_percent_of_the_atoms": 0.069}, "series": ["Defects on O's site in BeO, at a charge of −1, as scatterers of heat", "H on O's site in BeO, at each charge, as a scatterer of heat", "H on O's site in different crystals, at a charge of −1, as a scatterer of heat"], "method": {"programs": "VASP 6.6.1 for the forces, phono3py 4.13 for three-phonon scattering and the Boltzmann equation, FourPhonon 1.3 for four-phonon scattering, and our own scripts for the sum over the three lowest branches, isotope scattering (by Tamura's formula), relaxations, force constants and T-matrix", "steps": ["The defect's spin and starting structure were taken from a separate search of ours in VASP, among several structures.", "It was relaxed in r²SCAN in supercells of 72 and 192 sites, and from r²SCAN's structure in HSE06 and in PBEsol in 72, each at that method's own lattice constants, in a uniform background charge. Since one k-point can distort a defect in the small supercell, r²SCAN relaxed it there with 3 symmetric ones, and the force that one alone then leaves was taken out of the other two methods' relaxations. Its distances and stretching constants are given for the large supercell in r²SCAN, and for the small one in the other two.", "In each of those, force constants were calculated for the guest and its first neighbours, and for any far-moved or spin-bearing atoms and their neighbours, by moves of ±0.02 Å, with symmetry used for equivalent atoms. In r²SCAN's small supercell that was done for the nearest 22 atoms, out to about the second neighbours, and every method takes the outer ones' part from there. HSE06 and PBEsol take the change from the small supercell to the large one from r²SCAN. Further out, to about 7 Å, the change in the force constants comes from the defect's strain and the pure crystal's third-order constants.", "Each phonon's rate of scattering is the T-matrix's, which holds to all orders for one defect in an endless crystal (after Mingo and others, 2010). It's averaged over the defect's orientations, multiplied by the concentration, and added to the phonon's other rates. A rate that is given for a frequency is a weighted mean over the phonons within about 12% of it, each scaled to it as the fourth power (or within about 20% and as the square, for the pure crystal's). So near a sharp resonance it can be far from the rate at that very frequency. Mass and bonds interfere, so their separate parts don't add up to the whole. A resonance here is a frequency at which one scattering channel's phase shift rises through an odd multiple of π/2, where that channel scatters as strongly as it can. It may be sharp or very broad, and is counted only if the shift goes on by at least 0.1π before it falls back. The shifts are found with the crystal's spectrum smoothed over about 0.2% of its highest frequency, so a resonance that needs a sharper feature of that spectrum, such as a flat band's edge, isn't counted. In 200 tests on coarser grids of frequencies and wavevectors, 96% gave the same result within 3%. In the others the lowest resonance moved by up to 60%, or was found on only one grid.", "The pure crystal was relaxed in each method, at 0 K and with no thermal expansion. HSE06's was relaxed in r²SCAN with the hybrid's change in the forces and stress added, as found in a supercell of 72 atoms.", "Its harmonic force constants come from moving each atom by ±0.02 Å, in r²SCAN in a supercell of 192 atoms. HSE06's and PBEsol's are those, plus the method's own difference from r²SCAN in 72 atoms. Each supercell has one k-point, away from Γ, and a cutoff of 420 eV. The dipoles' long-range part has VASP's Born charges in PBEsol, and the electronic permittivity in r²SCAN from our DFT code. It's multiplied by 0.97 in HSE06 and 0.87 in PBEsol, as fitted to their distant force constants.", "Its third- and fourth-order constants were fitted to the forces in small, randomly shaken supercells, in r²SCAN and in PBEsol. HSE06 has no fit of its own. It takes r²SCAN's, with the third order multiplied by 1.06, the ratio of the two methods' cubic forces in one shaken supercell.", "The conductivity is the lattice's alone, with three-phonon, four-phonon and natural isotope scattering, and is a mean over directions unless one is named. Relaxation times were summed over a mesh of 10,625 wavevectors, except in the three lowest branches, which our own script summed over 6,000 distinct ones that crowd towards Γ. There the three- and four-phonon rates are interpolated, with the three-phonon ones near Γ calculated on meshes two and four times as fine. For longer waves than were calculated, both are taken to fall as the square of the frequency. What the full solution of the Boltzmann equation adds to the relaxation times' result was taken from a mesh of 2,025 wavevectors, and the tunnelling between branches was added."], "known_error": "This method missed our pass mark against measurements at 300 K. For 11 impurities that give few free carriers, r²SCAN's added thermal resistivity is typically off by a factor of 1.6, either way, where the mark was 1.5. The worst three are off by 2.5 to 3, and the conductivity itself typically by 22%. Of 21 pairs of their samples that differ clearly, 15 are in the right order. A twelfth impurity gave no result. No oxide is in that check. It's much worse for dopants that give free carriers. For five in Si, 3C-SiC and GaN, the measured added resistivity is typically four times r²SCAN's, and can be far more, probably because the carriers' own scattering is left out. So these values aren't those of a crystal with that many free carriers. The change in the force constants is cut off beyond the nearest atoms, in every method alike. Against r²SCAN's own forces for a frozen sound wave, on ten dopants, that put the bonds' part of the scattering off by about 10% in the middle of the acoustic band, and by a typical factor of 1.5 (2.7 at worst) at the lowest frequencies tested, either way. Against published calculations of 12 defects, r²SCAN's added resistivity is within 40% for nine. For three shallow dopants it's about two to four times smaller than theirs, which we haven't explained."}, "results": {"r²SCAN": {"mean_conductivity_at_300_K_without_free_carriers_W_per_m_K": {"pure": 348, "1e17 per cm³": 347, "1e18 per cm³": 342, "1e19 per cm³": 296, "1e20 per cm³": 147, "1e21 per cm³": 43.1}, "defects_per_cm3_that_lower_it_by": {"a tenth": 6.3e+18, "half": 6.9e+19}, "with_1e20_defects_per_cm3": {"fall_at_300_K_percent": 58, "added_thermal_resistivity_at_300_K_m_K_per_kW": 3.9, "conductivity_at_300_K_with_part_of_the_scattering_W_per_m_K": {"the change of mass alone": 277, "the change of the bonds alone": 144}, "other_conductivities_W_per_m_K": {"across c, at 300 K": {"pure": 346, "with_defects": 144}, "along c, at 300 K": {"pure": 353, "with_defects": 154}, "at 200 K": {"pure": 692, "with_defects": 205}, "at 400 K": {"pure": 228, "with_defects": 120}, "at 600 K": {"pure": 131, "with_defects": 87.4}, "with boundaries that limit free paths to 20 nm, at 300 K": {"pure": 55.0, "with_defects": 40.0}, "with boundaries that limit free paths to 100 nm, at 300 K": {"pure": 155, "with_defects": 78.6}, "with boundaries that limit free paths to 1000 nm, at 300 K": {"pure": 291, "with_defects": 119}}, "below_which_half_of_the_heat_is_carried_by_relaxation_times_at_300_K": {"frequency_THz": {"pure": 11}, "free_path_nm": {"pure": 87}}, "mean_scattering_rates_of_phonons_at_300_K_per_ns": {"3 THz": {"by_the_defects": 2.3, "by_their_mass_alone": 0.12, "by_their_bonds_alone": 2.4, "in_the_pure_crystal": 11}, "4 THz": {"by_the_defects": 9.2, "by_their_mass_alone": 0.36, "by_their_bonds_alone": 11, "in_the_pure_crystal": 22}, "6 THz": {"by_the_defects": 84, "by_their_mass_alone": 1.6, "by_their_bonds_alone": 120, "in_the_pure_crystal": 56}, "8 THz": {"by_the_defects": 120, "by_their_mass_alone": 4.3, "by_their_bonds_alone": 200, "in_the_pure_crystal": 85}, "12 THz": {"by_the_defects": 150, "by_their_mass_alone": 25, "by_their_bonds_alone": 140, "in_the_pure_crystal": 73}, "16 THz": {"by_the_defects": 170, "by_their_mass_alone": 46, "by_their_bonds_alone": 150, "in_the_pure_crystal": 89}}}, "lowest_resonance": {"frequency_THz": 7.3}, "the_guest's_neighbours": [{"to": "2 Be", "distance_Å": 1.36, "stretching_constant_eV_per_Å2": 7.5}, {"to": "1 Be", "distance_Å": 1.58, "stretching_constant_eV_per_Å2": 0.0}, {"to": "2 O", "distance_Å": 2.02, "stretching_constant_eV_per_Å2": 5.5}, {"to": "2 O", "distance_Å": 2.03, "stretching_constant_eV_per_Å2": 4.5}, {"to": "1 O", "distance_Å": 2.14, "stretching_constant_eV_per_Å2": 3.4}, {"to": "1 Be", "distance_Å": 2.91, "stretching_constant_eV_per_Å2": 0.2}, {"to": "1 Be", "distance_Å": 2.93, "stretching_constant_eV_per_Å2": 0.1}], "O's_neighbours_in_the_pure_crystal": [{"to": "3 Be", "distance_Å": 1.64, "stretching_constant_eV_per_Å2": 5.0}, {"to": "1 Be", "distance_Å": 1.65, "stretching_constant_eV_per_Å2": 4.6}], "principal_stiffnesses_against_moving_that_atom_alone_eV_per_Å2": {"H": [7.8, 10.0, 20.5], "O in the pure crystal": [20.6, 20.6, 20.6]}}, "HSE06": {"mean_conductivity_at_300_K_without_free_carriers_W_per_m_K": {"pure": 377, "1e17 per cm³": 377, "1e18 per cm³": 371, "1e19 per cm³": 322, "1e20 per cm³": 162, "1e21 per cm³": 49.2}, "defects_per_cm3_that_lower_it_by": {"a tenth": 6.3e+18, "half": 7e+19}, "with_1e20_defects_per_cm3": {"fall_at_300_K_percent": 57, "added_thermal_resistivity_at_300_K_m_K_per_kW": 3.5, "conductivity_at_300_K_with_part_of_the_scattering_W_per_m_K": {"the change of mass alone": 298, "the change of the bonds alone": 156}, "other_conductivities_W_per_m_K": {"across c, at 300 K": {"pure": 374, "with_defects": 158}, "along c, at 300 K": {"pure": 385, "with_defects": 169}, "at 200 K": {"pure": 749, "with_defects": 230}, "at 400 K": {"pure": 249, "with_defects": 132}, "at 600 K": {"pure": 146, "with_defects": 96.2}, "with boundaries that limit free paths to 20 nm, at 300 K": {"pure": 56.8, "with_defects": 41.7}, "with boundaries that limit free paths to 100 nm, at 300 K": {"pure": 162, "with_defects": 83.3}, "with boundaries that limit free paths to 1000 nm, at 300 K": {"pure": 312, "with_defects": 128}}, "below_which_half_of_the_heat_is_carried_by_relaxation_times_at_300_K": {"frequency_THz": {"pure": 11}, "free_path_nm": {"pure": 92}}, "mean_scattering_rates_of_phonons_at_300_K_per_ns": {"3 THz": {"by_the_defects": 1.9, "by_their_mass_alone": 0.12, "by_their_bonds_alone": 1.9, "in_the_pure_crystal": 12}, "4 THz": {"by_the_defects": 7.3, "by_their_mass_alone": 0.35, "by_their_bonds_alone": 8.2, "in_the_pure_crystal": 22}, "6 THz": {"by_the_defects": 62, "by_their_mass_alone": 1.5, "by_their_bonds_alone": 96, "in_the_pure_crystal": 51}, "8 THz": {"by_the_defects": 110, "by_their_mass_alone": 4.2, "by_their_bonds_alone": 200, "in_the_pure_crystal": 75}, "12 THz": {"by_the_defects": 140, "by_their_mass_alone": 25, "by_their_bonds_alone": 140, "in_the_pure_crystal": 73}, "16 THz": {"by_the_defects": 160, "by_their_mass_alone": 48, "by_their_bonds_alone": 140, "in_the_pure_crystal": 85}}}, "lowest_resonance": {"frequency_THz": 7.8}, "the_guest's_neighbours": [{"to": "2 Be", "distance_Å": 1.37, "stretching_constant_eV_per_Å2": 7.7}, {"to": "1 Be", "stretching_constant_eV_per_Å2": -0.2}, {"to": "2 O", "distance_Å": 2.01, "stretching_constant_eV_per_Å2": 4.6}, {"to": "2 O", "distance_Å": 2.02, "stretching_constant_eV_per_Å2": 5.5}, {"to": "1 O", "distance_Å": 2.12, "stretching_constant_eV_per_Å2": 3.5}, {"to": "1 Be", "distance_Å": 2.91, "stretching_constant_eV_per_Å2": 0.1}, {"to": "1 Be", "distance_Å": 2.92, "stretching_constant_eV_per_Å2": 0.0}], "O's_neighbours_in_the_pure_crystal": [{"to": "3 Be", "distance_Å": 1.64, "stretching_constant_eV_per_Å2": 5.5}, {"to": "1 Be", "distance_Å": 1.65, "stretching_constant_eV_per_Å2": 5.1}], "principal_stiffnesses_against_moving_that_atom_alone_eV_per_Å2": {"H": [7.9, 10.3, 20.7], "O in the pure crystal": [21.4, 21.4, 21.4]}}, "PBEsol": {"mean_conductivity_at_300_K_without_free_carriers_W_per_m_K": {"pure": 366, "1e17 per cm³": 366, "1e18 per cm³": 360, "1e19 per cm³": 316, "1e20 per cm³": 165, "1e21 per cm³": 52.6}, "defects_per_cm3_that_lower_it_by": {"a tenth": 6.8e+18, "half": 7.7e+19}, "with_1e20_defects_per_cm3": {"fall_at_300_K_percent": 55, "added_thermal_resistivity_at_300_K_m_K_per_kW": 3.3, "conductivity_at_300_K_with_part_of_the_scattering_W_per_m_K": {"the change of mass alone": 291, "the change of the bonds alone": 158}, "other_conductivities_W_per_m_K": {"across c, at 300 K": {"pure": 362, "with_defects": 161}, "along c, at 300 K": {"pure": 376, "with_defects": 172}, "at 200 K": {"pure": 738, "with_defects": 241}, "at 400 K": {"pure": 241, "with_defects": 132}, "at 600 K": {"pure": 140, "with_defects": 94.4}, "with boundaries that limit free paths to 20 nm, at 300 K": {"pure": 55.7, "with_defects": 41.1}, "with boundaries that limit free paths to 100 nm, at 300 K": {"pure": 158, "with_defects": 82.4}, "with boundaries that limit free paths to 1000 nm, at 300 K": {"pure": 301, "with_defects": 128}}, "below_which_half_of_the_heat_is_carried_by_relaxation_times_at_300_K": {"frequency_THz": {"pure": 10}, "free_path_nm": {"pure": 91}}, "mean_scattering_rates_of_phonons_at_300_K_per_ns": {"3 THz": {"by_the_defects": 1.8, "by_their_mass_alone": 0.13, "by_their_bonds_alone": 1.9, "in_the_pure_crystal": 12}, "4 THz": {"by_the_defects": 6.8, "by_their_mass_alone": 0.39, "by_their_bonds_alone": 7.6, "in_the_pure_crystal": 22}, "6 THz": {"by_the_defects": 53, "by_their_mass_alone": 1.7, "by_their_bonds_alone": 84, "in_the_pure_crystal": 49}, "8 THz": {"by_the_defects": 100, "by_their_mass_alone": 4.7, "by_their_bonds_alone": 180, "in_the_pure_crystal": 70}, "12 THz": {"by_the_defects": 150, "by_their_mass_alone": 30, "by_their_bonds_alone": 150, "in_the_pure_crystal": 74}, "16 THz": {"by_the_defects": 160, "by_their_mass_alone": 51, "by_their_bonds_alone": 140, "in_the_pure_crystal": 94}}}, "lowest_resonance": {"frequency_THz": 8.1}, "the_guest's_neighbours": [{"to": "2 Be", "distance_Å": 1.38, "stretching_constant_eV_per_Å2": 7.3}, {"to": "1 Be", "stretching_constant_eV_per_Å2": 0.2}, {"to": "2 O", "distance_Å": 2.01, "stretching_constant_eV_per_Å2": 4.2}, {"to": "2 O", "distance_Å": 2.03, "stretching_constant_eV_per_Å2": 5.0}, {"to": "1 O", "distance_Å": 2.12, "stretching_constant_eV_per_Å2": 3.2}, {"to": "2 Be", "distance_Å": 2.93, "stretching_constant_eV_per_Å2": 0.1}], "O's_neighbours_in_the_pure_crystal": [{"to": "3 Be", "distance_Å": 1.65, "stretching_constant_eV_per_Å2": 5.6}, {"to": "1 Be", "distance_Å": 1.65, "stretching_constant_eV_per_Å2": 5.1}], "principal_stiffnesses_against_moving_that_atom_alone_eV_per_Å2": {"H": [7.4, 9.7, 19.1], "O in the pure crystal": [20.1, 20.1, 20.2]}}}, "structure": {"host": {"cell_in_Å": {"r²SCAN": {"a": 2.693, "c": 4.374}, "HSE06": {"a": 2.684, "c": 4.36}, "PBEsol": {"a": 2.694, "c": 4.376}}, "sites_in_r²SCAN": [["Be", "2b", 0.3333, 0.6667, 0.0001], ["O", "2b", 0.3333, 0.6667, 0.3779]], "starting_structure": "a measured one from the Crystallography Open Database"}, "the_guest's_place_in_r²SCAN_as_fractions_of_the_cell": [0.032, 0.969, 0.594], "nearby_atoms_in_r²SCAN_in_Å_from_the_guest_with_x_along_a_and_y_in_the_plane_of_a_and_b": [["H", 0.0, 0.0, 0.0], ["Be", 1.09, 0.72, -0.4], ["Be", -0.08, -1.3, -0.4], ["Be", -1.33, 0.77, -0.39], ["O", -0.14, 1.74, -1.03], ["O", 1.26, 0.88, 1.32], ["O", -1.57, -0.75, -1.03], ["O", -0.13, -1.53, 1.32], ["O", -1.48, 0.86, 1.28], ["Be", 1.21, -0.7, 1.78], ["Be", -0.12, 1.62, 1.79], ["Be", -1.47, -0.72, 1.79], ["Be", 1.25, -0.72, -2.53], ["Be", 2.5, -1.45, -0.49]]}, "notes": {"on all the methods": ["These values are for this defect alone, spread at random, with no clusters or precipitates. The higher concentrations may be far more than the crystal can dissolve.", "A charged defect comes with free carriers or with other defects that balance its charge, and their own scattering is left out, as is any heat that carriers conduct. For a shallow dopant, the free carriers can scatter more than the dopant does.", "The charge's pull on the ions is included only within the supercell. In 16 tests in r²SCAN, carrying it on to 11 Å by Coulomb's law typically raised the added resistivity by about 10% (from −4 to +21%), so it's probably a little low here, unless other charges screen that pull. The rates at the lowest frequencies typically rose by half, and at most nearly threefold, while some others fell. In 56 more tests it moved the lowest resonance by over 10% in about a tenth, and at most by a factor of two.", "In r²SCAN the guest has moved 1.7 Å off the site of the O that it replaces, so it isn't a plain substitution, and is more like an interstitial beside a vacancy.", "Spin–orbit coupling is left out.", "In r²SCAN, the added resistivity at 1e20 per cm³ changes by 1.1% without the finest mesh of wavevectors, by relaxation times, and by 11% if the second neighbours' own force constants come from the strain alone.", "The pure crystal's own force constants and scattering rates were calculated once beforehand, in 112 core-hours, which the runs below leave out.", "VASP prints its BRMIX warning once in a charged cell's first, rough run, since that starts from neutral atoms' density. That one is harmless."]}, "run_times": ["r²SCAN relaxation in VASP (72 atoms): 414 s on 32 vCPUs (AMD EPYC).", "r²SCAN relaxation in VASP, 2 runs (72 to 192 atoms): 54 to 785 s each on 16 vCPUs (AMD EPYC, Intel Xeon).", "r²SCAN force constants in VASP, 4 runs (72 to 192 atoms): 816 to 2,058 s each on 16 vCPUs (AMD EPYC, Intel Xeon).", "the change in the force constants, and the supercell's stability, 4 runs: 1 to 2 s each on 4 vCPUs (AMD EPYC, Intel Xeon).", "the T-matrix, and the Boltzmann equation in phono3py, 3 runs: 201 to 392 s each on 16 vCPUs (AMD EPYC, Intel Xeon).", "the scattering's phase shifts, for any resonances, 3 runs: 73 to 78 s each on 16 vCPUs (Intel Xeon).", "HSE06 relaxation in VASP (72 atoms): 263 s on 16 vCPUs (AMD EPYC).", "HSE06 force constants in VASP (72 atoms): 1,730 s on 16 vCPUs (AMD EPYC).", "PBEsol relaxation in VASP (72 atoms): 59 s on 16 vCPUs (AMD EPYC).", "PBEsol force constants in VASP (72 atoms): 298 s on 16 vCPUs (Intel Xeon)."]}